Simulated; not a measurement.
{"material": "amorphous SiO₂/largely crystalline HfO₂ with an oxide layer of 50% Ca and 50% La", "family": "dipole layers between amorphous silica and largely crystalline hafnia", "design": {"dopant": "Ca", "codopant": "La", "share": 50}, "added_cations_1e14_per_cm2": {"Ca": 3.63, "La": 3.63}, "method": "Learned potentials made this structure. NEP89 quenched the two films, and PET-MAD relaxed them, and then, with every mass set to 25 u, melted the middle of the stack at 5000 K, held it at 3200 K for 4.5 ps, cooled it to 1400 K in 9 ps and then to 100 K, and relaxed it. r²SCAN at 500 eV (PAW, Γ point, dipole correction) then relaxed it for up to 12 steps, towards 0.12 eV/Å. Atoms tagged 0 stayed where the potentials put them, and those tagged 2 moved as one body. The undoped stacks' and crystalline oxides' values were calculated beforehand in the DFT code, with the same PAW files. A threshold shift is the vacuum step of a blank, which is the same stack with a layer of HfO₂, less this stack's.", "check_against_measurements": "This method missed its check: for six elements, differences between mean shifts were 0.32 V off, where 0.25 was allowed and predicting no change gives 0.44. That supports a large change's direction, and not its size. The other quantities are unchecked. No measured shift was compared for Ca.", "limits": "There is no silicon channel, gate metal or fixed charge, and the layer was put at the interface by hand. The potentials have no explicit long-range electrostatics. PET-MAD's energies favour large dipoles more than r²SCAN's do, so it probably exaggerates differences between layers. The slab's free faces can set its gap. The melt's height is fixed by an assumed volume for each oxide, which the added thickness mostly repeats.", "note": "This is one small glass. Its step scatters from glass to glass by 0.6 to 1.2 V, depending on the layer, so only the mean of many is a prediction. A state's shares are as the DFT code divides it among the atoms, and another division would give other shares.", "zero_of_the_shifts": "The blank only adds HfO₂ to HfO₂, which should shift nothing, yet its vacuum step lies 0.26 ± 0.05 V from that of the stack with no layer, for an unknown cause. So the zero of these shifts is unsure by about that much, and those from the blank were mostly more negative than the measured ones.", "threshold_shift_of_all_cells_V": {"mean": -0.722, "standard_error": 0.076, "cells": 127, "mean_from_the_stack_with_no_layer": -0.454}, "r2SCAN": {"vacuum_step_hafnia_less_silica_eV": -1.278, "slab_gap_eV": 3.833, "highest_filled_state_shares": {"Si": 0.0, "O": 0.95, "Hf": 0.03, "La": 0.01, "Ca": 0.01}, "lowest_empty_state_shares": {"Si": 0.0, "O": 0.39, "Hf": 0.61, "La": 0.0, "Ca": 0.0}, "threshold_shift_V": -1.124, "largest_force_left_eV_per_angstrom": 0.095, "dopants": {"Ca": {"effective_coordination_number": 4.76, "oxygen_bond_angstrom": 2.34, "share_of_its_oxygens_on_Si": 0.8, "share_of_its_oxygens_on_Hf": 0.27}, "La": {"effective_coordination_number": 5.65, "oxygen_bond_angstrom": 2.441, "share_of_its_oxygens_on_Si": 0.48, "share_of_its_oxygens_on_Hf": 0.76}}, "Si_O_Si_bridges": 40, "oxygens_on_one_Si": 16, "O_O_bonds": 0}, "structure_from_the_learned_potentials": {"cell_angstrom": [10.5, 10.5, 29.0], "elements": "Si O O O O O Si Si Si O O Si O O O O Si O Si O O Si Si O O O Si O O Si O O Si Si O Si O Si O O Si Si Si O O O O O Si O O O O O O O O O Si O O O Si O Si O Si O O O Si O Hf Hf Hf O O O O O O O O O O O O Hf Hf Hf O O Hf Hf Hf O Hf Hf O Hf Hf O O O O O Hf O O O Hf Hf O Hf O O O Hf O Hf O O O O O O O O Hf O O O O O O Hf Hf Hf O Hf O O O O O La O Ca O O O La Ca La Ca O O O La O Ca O", "tags": "111000101110100101011000000101000111100011001001010100101011011010010101222211222112211111121122212121211122111121112212211112222212212122211122111111111111111111", "positions_angstrom": [[9.248, 6.708, 10.953], [9.135, 5.542, 9.795], [6.019, 1.388, 10.42], [1.648, 9.165, 5.562], [3.771, 7.743, 5.184], [7.476, 1.032, 5.825], [4.654, 8.071, 12.982], [8.667, 5.42, 8.238], [9.929, 2.689, 15.259], [7.179, 8.406, 15.499], [6.193, 3.966, 10.983], [5.131, 8.196, 5.971], [1.968, 6.918, 13.511], [7.151, 5.95, 8.118], [3.136, 3.356, 7.128], [7.785, 7.446, 10.951], [9.757, 3.975, 6.216], [9.275, 5.908, 12.321], [4.71, 3.02, 7.1], [0.46, 10.135, 12.486], [1.886, 4.177, 9.364], [0.182, 9.459, 6.178], [2.316, 7.725, 5.881], [6.136, 0.165, 7.848], [9.752, 8.157, 5.841], [8.655, 4.036, 7.405], [6.038, 0.501, 6.288], [1.852, 9.462, 10.336], [9.465, 2.635, 5.411], [2.274, 3.709, 10.879], [4.958, 1.707, 6.162], [1.26, 6.576, 5.461], [10.224, 6.617, 6.026], [3.396, 9.147, 10.488], [3.727, 2.914, 10.9], [5.289, 2.88, 10.279], [5.806, 9.56, 19.78], [5.891, 5.716, 7.13], [1.317, 1.88, 8.429], [0.708, 3.971, 6.933], [5.718, 0.125, 9.418], [0.61, 6.164, 17.495], [0.189, 0.71, 8.588], [9.818, 6.382, 7.597], [8.221, 9.988, 12.069], [0.458, 9.828, 7.754], [9.933, 0.17, 5.462], [6.508, 9.396, 10.087], [9.016, 1.282, 6.179], [1.193, 2.762, 11.646], [6.062, 6.858, 5.956], [10.236, 0.253, 10.088], [9.345, 1.273, 7.799], [4.539, 5.926, 8.021], [3.693, 7.677, 9.861], [2.402, 7.455, 7.491], [10.278, 7.99, 10.805], [9.585, 5.311, 5.288], [0.402, 9.48, 11.022], [0.901, 7.783, 17.717], [4.741, 8.423, 7.542], [3.757, 9.107, 12.084], [2.917, 5.791, 12.876], [5.104, 2.772, 8.644], [7.23, 8.909, 11.436], [5.697, 9.625, 5.465], [1.774, 3.389, 7.998], [4.404, 6.488, 12.58], [5.662, 4.224, 6.53], [6.677, 5.782, 14.635], [3.788, 7.325, 8.298], [4.136, 10.297, 9.64], [4.378, 4.515, 23.376], [7.878, 9.768, 23.394], [6.127, 1.851, 22.279], [7.878, 0.736, 22.002], [9.585, 2.064, 20.1], [2.914, 4.481, 13.824], [6.129, 8.474, 23.763], [4.378, 3.262, 21.791], [7.881, 8.517, 21.809], [10.132, 7.822, 14.995], [2.612, 7.216, 20.187], [6.125, 5.663, 23.808], [6.124, 0.417, 23.815], [2.52, 9.68, 19.394], [5.89, 1.914, 20.257], [2.774, 1.309, 16.873], [2.999, 4.25, 15.846], [4.496, 3.14, 19.131], [9.487, 9.885, 16.471], [4.378, 0.735, 21.994], [8.764, 7.99, 16.498], [8.05, 6.342, 19.167], [4.377, 9.77, 23.391], [0.877, 0.736, 21.995], [0.877, 4.517, 23.381], [7.693, 2.685, 19.606], [4.38, 8.515, 21.807], [5.676, 7.058, 15.899], [7.876, 4.515, 23.379], [2.155, 0.011, 15.434], [2.627, 0.42, 23.812], [6.971, 6.314, 17.354], [6.308, 6.875, 20.125], [2.974, 1.945, 20.166], [2.629, 7.105, 22.288], [9.624, 3.223, 23.754], [8.481, 4.429, 19.102], [9.968, 9.848, 19.509], [4.143, 0.126, 19.848], [0.951, 8.451, 19.685], [9.63, 8.476, 23.764], [7.766, 9.584, 19.87], [9.657, 7.164, 20.168], [8.058, 8.353, 18.416], [7.878, 5.991, 21.996], [9.627, 1.854, 22.283], [9.154, 4.021, 14.782], [9.629, 7.106, 22.289], [2.629, 5.664, 23.809], [1.484, 5.744, 16.164], [9.179, 2.272, 16.662], [1.06, 1.347, 17.918], [4.319, 7.614, 17.438], [2.629, 3.224, 23.747], [0.873, 3.263, 21.797], [9.628, 0.419, 23.816], [2.628, 1.852, 22.277], [7.877, 3.264, 21.794], [4.326, 1.01, 18.077], [9.627, 5.664, 23.809], [0.879, 5.988, 21.995], [4.252, 5.05, 19.264], [0.878, 8.514, 21.807], [9.707, 0.65, 17.916], [0.877, 9.77, 23.39], [6.128, 7.106, 22.287], [6.126, 3.222, 23.748], [4.402, 6.968, 19.295], [4.625, 5.216, 16.1], [6.262, 3.261, 18.174], [4.379, 5.988, 21.99], [2.628, 8.476, 23.761], [2.37, 5.214, 11.48], [2.01, 1.593, 13.612], [6.185, 8.377, 12.591], [9.284, 9.778, 14.087], [3.567, 2.325, 15.31], [1.048, 2.925, 15.421], [1.037, 5.348, 18.757], [0.984, 3.268, 19.423], [6.799, 5.61, 12.381], [2.062, 8.22, 15.51], [10.475, 5.765, 14.125], [4.389, 8.18, 14.564], [9.864, 1.557, 14.056], [2.957, 3.264, 17.698], [7.247, 4.252, 16.257], [9.493, 6.127, 17.224], [9.41, 1.577, 11.811], [7.826, 0.786, 18.752]]}, "structure_after_r2SCAN": {"cell_angstrom": [10.5, 10.5, 29.0], "elements": "Si O O O O O Si Si Si O O Si O O O O Si O Si O O Si Si O O O Si O O Si O O Si Si O Si O Si O O Si Si Si O O O O O Si O O O O O O O O O Si O O O Si O Si O Si O O O Si O Hf Hf Hf O O O O O O O O O O O O Hf Hf Hf O O Hf Hf Hf O Hf Hf O Hf Hf O O O O O Hf O O O Hf Hf O Hf O O O Hf O Hf O O O O O O O O Hf O O O O O O Hf Hf Hf O Hf O O O O O La O Ca O O O La Ca La Ca O O O La O Ca O", "tags": "111000101110100101011000000101000111100011001001010100101011011010010101222211222112211111121122212121211122111121112212211112222212212122211122111111111111111111", "positions_angstrom": [[9.31, 6.669, 10.952], [9.146, 5.52, 9.786], [6.068, 1.396, 10.41], [1.648, 9.165, 5.562], [3.771, 7.743, 5.184], [7.476, 1.032, 5.825], [4.734, 7.999, 12.984], [8.667, 5.42, 8.238], [10.199, 2.507, 15.311], [7.357, 8.23, 15.486], [6.165, 3.975, 10.978], [5.131, 8.196, 5.971], [2.159, 6.766, 13.574], [7.151, 5.95, 8.118], [3.136, 3.356, 7.128], [7.854, 7.413, 11.001], [9.757, 3.975, 6.216], [9.376, 5.851, 12.306], [4.71, 3.02, 7.1], [0.594, 10.068, 12.441], [1.888, 4.139, 9.388], [0.182, 9.459, 6.178], [2.316, 7.725, 5.881], [6.136, 0.165, 7.848], [9.752, 8.157, 5.841], [8.655, 4.036, 7.405], [6.038, 0.501, 6.288], [1.918, 9.439, 10.273], [9.465, 2.635, 5.411], [2.309, 3.641, 10.889], [4.958, 1.707, 6.162], [1.26, 6.576, 5.461], [10.224, 6.617, 6.026], [3.446, 9.084, 10.521], [3.742, 2.822, 10.889], [5.303, 2.863, 10.272], [6.008, 9.364, 19.8], [5.891, 5.716, 7.13], [1.317, 1.88, 8.429], [0.708, 3.971, 6.933], [5.809, 0.108, 9.44], [0.747, 5.912, 17.447], [0.189, 0.71, 8.588], [9.818, 6.382, 7.597], [8.359, 9.922, 12.128], [0.458, 9.828, 7.754], [9.933, 0.17, 5.462], [6.707, 9.431, 10.069], [9.016, 1.282, 6.179], [1.243, 2.697, 11.678], [6.062, 6.858, 5.956], [10.275, 0.219, 10.087], [9.345, 1.273, 7.799], [4.539, 5.926, 8.021], [3.725, 7.627, 9.871], [2.402, 7.455, 7.491], [10.349, 7.944, 10.767], [9.585, 5.311, 5.288], [0.475, 9.433, 10.973], [1.051, 7.523, 17.721], [4.741, 8.423, 7.542], [3.748, 9.007, 12.133], [3.088, 5.661, 12.876], [5.104, 2.772, 8.644], [7.336, 8.9, 11.456], [5.697, 9.625, 5.465], [1.774, 3.389, 7.998], [4.542, 6.412, 12.548], [5.662, 4.224, 6.53], [6.872, 5.611, 14.649], [3.788, 7.325, 8.298], [4.253, 10.224, 9.733], [4.566, 4.27, 23.359], [8.066, 9.523, 23.377], [6.316, 1.606, 22.262], [8.066, 0.491, 21.984], [9.772, 1.84, 20.05], [3.145, 4.321, 13.775], [6.318, 8.228, 23.746], [4.567, 3.017, 21.774], [8.07, 8.272, 21.792], [10.315, 7.654, 15.006], [2.778, 6.931, 20.165], [6.314, 5.418, 23.791], [6.313, 0.172, 23.798], [2.706, 9.415, 19.427], [6.081, 1.707, 20.229], [2.977, 1.112, 16.799], [3.198, 4.058, 15.794], [4.708, 2.893, 19.05], [9.662, 9.703, 16.483], [4.566, 0.49, 21.977], [8.933, 7.814, 16.49], [8.202, 6.153, 19.181], [4.566, 9.525, 23.374], [1.066, 0.491, 21.978], [1.066, 4.272, 23.364], [7.87, 2.45, 19.558], [4.568, 8.27, 21.79], [5.849, 6.877, 15.896], [8.065, 4.27, 23.362], [2.361, -0.193, 15.369], [2.816, 0.174, 23.795], [7.106, 6.163, 17.375], [6.469, 6.666, 20.12], [3.186, 1.718, 20.142], [2.818, 6.86, 22.271], [9.812, 2.978, 23.737], [8.557, 4.228, 19.027], [10.168, 9.618, 19.514], [4.324, -0.106, 19.818], [1.131, 8.197, 19.682], [9.819, 8.231, 23.747], [7.964, 9.379, 19.877], [9.845, 6.919, 20.16], [8.265, 8.142, 18.43], [8.067, 5.746, 21.979], [9.815, 1.609, 22.266], [9.444, 3.836, 14.794], [9.818, 6.862, 22.272], [2.818, 5.419, 23.792], [1.644, 5.513, 16.128], [9.458, 2.126, 16.733], [1.3, 1.065, 17.904], [4.445, 7.415, 17.432], [2.817, 2.979, 23.73], [1.061, 3.018, 21.78], [9.817, 0.174, 23.799], [2.816, 1.608, 22.26], [8.066, 3.019, 21.777], [4.491, 0.748, 18.03], [9.816, 5.419, 23.792], [1.068, 5.743, 21.978], [4.501, 4.809, 19.223], [1.066, 8.269, 21.79], [9.924, 0.436, 17.939], [1.066, 9.525, 23.373], [6.317, 6.861, 22.27], [6.315, 2.976, 23.731], [4.563, 6.725, 19.274], [4.784, 5.067, 16.077], [6.449, 2.961, 18.071], [4.567, 5.744, 21.973], [2.816, 8.231, 23.744], [2.445, 5.139, 11.5], [2.237, 1.407, 13.576], [6.224, 8.417, 12.562], [9.504, 9.614, 14.103], [3.791, 2.135, 15.238], [1.322, 2.692, 15.462], [1.151, 5.071, 18.703], [1.212, 3.004, 19.397], [6.887, 5.532, 12.391], [2.275, 8.014, 15.589], [10.638, 5.643, 14.064], [4.553, 8.026, 14.583], [10.108, 1.365, 14.134], [3.17, 3.049, 17.643], [7.566, 4.118, 16.31], [9.629, 5.906, 17.165], [9.631, 1.508, 11.92], [8.02, 0.551, 18.732]]}, "run_times": ["melt and quench of 2 cells with the learned potential PET-MAD, 64 runs (162 atoms): 2,109 to 5,651 s each on 4 vCPUs (AMD EPYC, Intel Xeon).", "r²SCAN relaxation, 128 runs (162 atoms): 99 to 1,797 s each on 16 vCPUs (AMD EPYC, Intel Xeon).", "HSE06 single point, 4 runs (162 atoms): 420 to 709 s each on 16 vCPUs (AMD EPYC)."]}